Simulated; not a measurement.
{"formula": "Ba4BiSbO", "space_group": "I4mm", "property": "piezoelectric response", "method": {"name": "r²SCAN+rVV10, from the Berry phases and stresses of strained cells, the Born charges and the vibrations at Γ, at 0 K, with the response to a field in r²SCAN", "program": "dft", "known_error": "In our tests of r²SCAN on three crystals like wurtzite, d₃₃ was 2 to 20% from the measured one, and a soft crystal's coefficients, or those whose electrons' and atoms' parts largely cancel, can be much further off."}, "notes": ["The coefficients are the independent ones of one domain, in Voigt's notation, with x along a and y in the plane of a and b. e is for a held strain, and d for a free crystal. Both change sign in the inverted crystal.", "The remaining notes are on the crystal's structure and ground state.", "The ground state's two gaps alone don't show whether spin–orbit coupling has inverted the bands.", "Without spin–orbit coupling, the gap in r²SCAN+rVV10 of a compound of Pb, Bi or Po can be far wider than the real one, as it is in PbTe and Bi₂Te₃.", "With spin–orbit coupling a gap in r²SCAN+rVV10 is usually too narrow, unless the bands are inverted, so it needn't be nearer the real one than the gap without."], "caution": "Some of these results are doubtful; see the notes after them.", "structure": {"cell": {"a": 5.237, "c": 18.701}, "sites": [["Ba", "2a", 0, 0, 0], ["Ba", "2a", 0, 0, 0.3462], ["Ba", "4b", 0, 0.5, 0.1625], ["Bi", "2a", 0, 0, 0.8028], ["Sb", "2a", 0, 0, 0.5291], ["O", "2a", 0, 0, 0.1426]], "relaxed_in": "r²SCAN+rVV10", "starting_structure": "a calculated one, made by putting other elements into a structure from the Materials Project or the Crystallography Open Database and relaxing it with the learned potential PET-OMat"}, "values": {"largest_longitudinal_e_C_per_m2": 0.6, "largest_longitudinal_d_pC_per_N": 13.4, "largest_shear_d_pC_per_N": 11.8, "size_of_hydrostatic_d_pC_per_N": 6.8, "largest_longitudinal_g_mV_m_per_N": 83.3, "largest_thickness_coupling_k2_percent": 4.1, "largest_shear_thickness_coupling_k2_percent": 1.6, "largest_clamped_film_e31f_C_per_m2": 0.25, "largest_harvesting_figure_GPa": 0.38, "e_C_per_m2": {"e15": 0.13, "e31": -0.02, "e33": 0.6}, "d_pC_per_N": {"d15": 7.3, "d31": -3.3, "d33": 13.4}, "elastic_constants_GPa": {"C11": 67.9, "C12": 22.9, "C13": 20.7, "C33": 54.9, "C44": 17.6, "C66": 26.7}}, "ground_state": {"method": "r²SCAN+rVV10", "program": "dft", "energy_above_hull_meV_per_atom": 0, "magnetic_order": "none"}, "notes_on_the_results": {"notes": ["The longitudinal e is largest in size along c, at +0.60 C/m². Of that, −0.17 comes from the electrons with the atoms held, and +0.77 from the atoms' shifts, to which the vibration at 74 cm⁻¹ (61% Ba and 30% Bi, by kinetic energy) gives +0.45.", "A plate's most nearly longitudinal thickness vibration has a coupling k² of up to 4.1%, with the plate's normal along c. Along it, the static permittivity with the cell held is 17.2, and the stiffness against stretching is 55 GPa. A shear thickness vibration's k² is up to 1.6%, with the normal along (x, y, z) = (0.46, 0.46, 0.76). Its motion is along (x, y, z) = (−0.50, −0.50, 0.71), with an e of 0.25 C/m² in size and a stiffness at zero field of 20.9 GPa. The static permittivity along that normal is 20.0.", "In a film that its substrate holds in the plane, the transverse coefficient e₃₁,f, which is the charge on its faces for a stretch in the plane, is up to 0.25 C/m² in size, with the film's normal along c. With that normal, e₃₁,f is −0.25 C/m² for any stretch in the plane. Of the −0.25, +0.15 comes from the electrons with the atoms held, and −0.40 from the atoms' shifts. The harvesting figure e₃₁,f²/ε is up to 0.38 GPa, with the normal along c, where the film's relative permittivity is 17.9.", "In size, the largest longitudinal d is 13.4 pC/N, along c. The largest voltage coefficient g of a plate with electrodes on its faces, which is d over the free crystal's permittivity, both along its normal, is 83.3 mV m/N, along c. The largest shear coefficient of any cut is 11.8 pC/N in size, with the field along any direction 43° from c, and the shear in a plane that contains the field. The hydrostatic coefficient, which is the polarisation that an equal pressure on all sides gives, is 6.8 pC/N in size. For a field along the polar axis, in whichever sense gives the larger result, the least of the three principal strain coefficients is −3.3 pC/N.", "Spin–orbit coupling may invert the bands, and these values, which leave it out, could then be far off."]}, "run_times": {"this_property": ["r²SCAN+rVV10 finite-difference Γ-point phonons with their ground state (7 atoms, 100 k-points): 6.9 min on 4 vCPUs (Intel Xeon Platinum 8259CL).", "r²SCAN DFPT permittivity and Born charges with their ground state (7 atoms, 100 k-points, 600-point k-mesh for the density and further k-points of its own for the field's response): 1.8 min on 4 vCPUs (Intel Xeon 6975P-C).", "r²SCAN+rVV10 single point with Berry-phase polarisation (7 atoms, 9×9×9 k-mesh): 80 s on 16 vCPUs (Intel Xeon).", "r²SCAN+rVV10 single point with Berry-phase polarisation, 4 runs (7 atoms, 9×9×9 k-mesh): 2.1 to 3.9 min each on 4 vCPUs (Intel Xeon 6975P-C), summing to 12 min.", "Together these used 1.7 vCPU-hours."]}}